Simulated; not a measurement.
{"material": "amorphous SiO₂/largely crystalline HfO₂ with an oxide layer of 75% B and 25% Ga", "family": "dipole layers between amorphous silica and largely crystalline hafnia", "design": {"dopant": "B", "codopant": "Ga", "share": 25}, "added_cations_1e14_per_cm2": {"B": 5.44, "Ga": 1.81}, "method": "Learned potentials made this structure. NEP89 quenched the two films, and PET-MAD relaxed them, and then, with every mass set to 25 u, melted the middle of the stack at 5000 K, held it at 3200 K for 4.5 ps, cooled it to 1400 K in 9 ps and then to 100 K, and relaxed it. r²SCAN at 500 eV (PAW, Γ point, dipole correction) then relaxed it for up to 12 steps, towards 0.12 eV/Å. Atoms tagged 0 stayed where the potentials put them, and those tagged 2 moved as one body. The undoped stacks' and crystalline oxides' values were calculated beforehand in the DFT code, with the same PAW files. A threshold shift is the vacuum step of a blank, which is the same stack with a layer of HfO₂, less this stack's.", "check_against_measurements": "This method missed its check: for six elements, differences between mean shifts were 0.32 V off, where 0.25 was allowed and predicting no change gives 0.44. That supports a large change's direction, and not its size. The other quantities are unchecked. No measured shift was compared for B. No measured shift was compared for Ga.", "limits": "There is no silicon channel, gate metal or fixed charge, and the layer was put at the interface by hand. The potentials have no explicit long-range electrostatics. PET-MAD's energies favour large dipoles more than r²SCAN's do, so it probably exaggerates differences between layers. The slab's free faces can set its gap. The melt's height is fixed by an assumed volume for each oxide, which the added thickness mostly repeats.", "note": "This is one small glass. Its step scatters from glass to glass by 0.6 to 1.2 V, depending on the layer, so only the mean of many is a prediction. A state's shares are as the DFT code divides it among the atoms, and another division would give other shares.", "zero_of_the_shifts": "The blank only adds HfO₂ to HfO₂, which should shift nothing, yet its vacuum step lies 0.26 ± 0.05 V from that of the stack with no layer, for an unknown cause. So the zero of these shifts is unsure by about that much, and those from the blank were mostly more negative than the measured ones.", "threshold_shift_of_all_cells_V": {"mean": 0.026, "standard_error": 0.08, "cells": 128, "mean_from_the_stack_with_no_layer": 0.29}, "r2SCAN": {"vacuum_step_hafnia_less_silica_eV": -1.492, "slab_gap_eV": 4.527, "highest_filled_state_shares": {"O": 0.95, "Si": 0.0, "Hf": 0.05, "B": 0.0, "Ga": 0.0}, "lowest_empty_state_shares": {"O": 0.43, "Si": 0.0, "Hf": 0.4, "B": 0.03, "Ga": 0.14}, "threshold_shift_V": 0.576, "largest_force_left_eV_per_angstrom": 0.051, "dopants": {"B": {"effective_coordination_number": 2.95, "oxygen_bond_angstrom": 1.362, "share_of_its_oxygens_on_Si": 0.29, "share_of_its_oxygens_on_Hf": 0.43}, "Ga": {"effective_coordination_number": 3.97, "oxygen_bond_angstrom": 1.843, "share_of_its_oxygens_on_Si": 0.25, "share_of_its_oxygens_on_Hf": 0.62}}, "Si_O_Si_bridges": 44, "oxygens_on_one_Si": 8, "O_O_bonds": 0}, "structure_from_the_learned_potentials": {"cell_angstrom": [10.5, 10.5, 29.0], "elements": "O O O O O O O O O O Si O O Si O Si O Si Si Si O O Si O Si Si O O O O O O O O O Si Si Si Si O O O O Si Si Si Si O O O O O O Si O Si Si Si O Si Si O O O Si O O O O O O O O O Hf O O Hf O O O O Hf Hf O Hf Hf O O O O O O O Hf Hf Hf O O O Hf O O O O Hf O O O O O Hf Hf O O O O Hf O O O Hf Hf O O Hf Hf O O O Hf O Hf O O Hf Hf O Hf O Hf O O O O B O O O Ga B B O O O O B O O B B O Ga O", "tags": "11111101011001100110110011000111111010000000110010101101010001010100000021221212222211112112111112211221111222121222221121212211222221111121221111111111111111111111", "positions_angstrom": [[2.163, 6.304, 12.607], [4.776, 6.407, 13.694], [9.354, 10.062, 11.063], [1.187, 0.535, 10.371], [10.273, 5.416, 11.345], [0.813, 4.33, 13.487], [4.453, 9.65, 7.058], [9.052, 3.34, 14.193], [8.537, 1.467, 6.609], [8.403, 7.101, 10.632], [3.73, 5.815, 12.542], [7.376, 3.233, 5.296], [0.946, 4.693, 7.298], [3.769, 2.661, 12.542], [5.769, 0.074, 10.871], [6.876, 3.673, 9.22], [5.668, 2.308, 6.821], [5.96, 0.68, 12.363], [1.337, 2.142, 10.646], [7.638, 4.477, 6.337], [7.747, 4.552, 10.3], [6.965, 2.112, 9.693], [7.037, 1.801, 6.082], [3.736, 7.984, 9.117], [10.417, 2.995, 13.321], [10.353, 10.278, 9.83], [4.227, 7.091, 6.71], [0.634, 2.072, 6.89], [2.06, 8.692, 7.192], [7.764, 8.72, 12.592], [3.813, 4.228, 12.813], [4.184, 6.097, 10.986], [7.554, 0.804, 12.652], [0.125, 2.576, 11.708], [10.196, 6.839, 13.553], [10.15, 5.696, 7.322], [7.256, 7.485, 11.679], [1.544, 3.213, 7.628], [5.978, 0.838, 9.469], [6.539, 0.26, 5.705], [0.088, 8.867, 9.024], [5.784, 6.479, 8.687], [7.687, 3.846, 7.835], [4.573, 2.698, 7.947], [6.375, 6.162, 14.116], [4.88, 7.106, 9.917], [0.469, 8.68, 7.442], [9.09, 5.178, 6.197], [5.925, 7.912, 10.861], [5.279, 3.87, 8.862], [9.638, 10.191, 13.73], [10.352, 9.984, 6.666], [2.779, 2.344, 11.334], [8.612, 10.082, 12.481], [9.738, 0.863, 8.796], [0.597, 5.784, 12.752], [5.798, 6.813, 7.08], [9.008, 5.639, 10.325], [4.536, 1.378, 8.903], [9.944, 0.983, 7.196], [3.575, 8.362, 7.528], [7.054, 6.179, 12.624], [6.461, 5.6, 6.251], [3.272, 1.776, 13.809], [6.073, 9.755, 6.921], [5.3, 2.157, 12.325], [9.519, 5.755, 8.815], [6.605, 8.215, 6.769], [3.15, 3.108, 7.287], [6.627, 10.364, 8.337], [1.504, 2.949, 9.215], [10.481, 7.232, 6.925], [4.558, 1.362, 21.886], [7.817, 5.129, 17.96], [1.056, 8.084, 23.276], [1.053, 9.338, 21.693], [7.991, 0.123, 18.094], [6.304, 5.499, 22.175], [9.593, 5.32, 20.005], [1.058, 6.612, 21.888], [6.304, 4.124, 23.646], [8.052, 9.34, 21.693], [9.805, 5.501, 22.176], [4.557, 2.832, 23.277], [6.308, 8.008, 19.934], [1.247, 3.671, 19.537], [9.8, 1.225, 18.254], [9.81, 2.752, 19.616], [8.055, 6.615, 21.886], [8.266, 2.611, 17.442], [4.674, 5.782, 18.323], [1.058, 4.086, 21.696], [6.309, 0.024, 19.996], [9.964, 8.44, 16.048], [9.756, 6.43, 18.277], [1.039, 8.893, 19.551], [4.577, 9.161, 19.542], [2.807, 1.684, 23.703], [2.805, 4.125, 23.654], [0.346, 9.863, 17.811], [8.097, 3.901, 19.567], [9.801, 1.686, 23.703], [2.807, 6.936, 23.704], [6.384, 5.248, 20.066], [10.165, 0.375, 15.937], [6.43, 6.662, 18.47], [0.976, 7.438, 18.108], [6.305, 9.376, 23.651], [8.056, 1.367, 21.877], [4.556, 6.614, 21.884], [2.646, 10.334, 20.025], [9.803, 0.25, 22.176], [4.585, 4.093, 19.518], [6.304, 6.933, 23.703], [9.805, 6.935, 23.702], [4.561, 9.339, 21.691], [4.552, 4.087, 21.695], [2.805, 0.25, 22.176], [2.98, 7.911, 19.439], [1.273, 1.907, 18.257], [1.054, 1.362, 21.893], [2.631, 6.239, 18.109], [4.557, 8.084, 23.275], [9.791, 7.955, 19.887], [2.806, 9.377, 23.645], [8.055, 2.834, 23.272], [6.311, 1.291, 18.356], [6.423, 2.698, 19.72], [8.055, 4.092, 21.69], [6.31, 1.683, 23.7], [8.055, 8.084, 23.277], [9.804, 4.127, 23.647], [6.308, 0.247, 22.175], [2.758, 5.205, 20.036], [3.099, 2.675, 19.925], [8.277, 4.124, 15.886], [8.114, 9.15, 19.581], [3.1, 4.096, 17.744], [1.055, 2.835, 23.28], [7.254, 7.253, 14.969], [2.806, 5.497, 22.18], [9.8, 9.377, 23.648], [9.811, 0.054, 19.99], [5.228, 8.325, 17.652], [5.089, 2.951, 17.661], [10.228, 0.597, 14.556], [3.342, 7.365, 16.571], [4.439, 0.384, 18.278], [5.292, 10.183, 13.469], [2.879, 1.223, 18.851], [3.938, 3.334, 17.006], [3.868, 1.835, 15.027], [4.661, 8.963, 15.398], [0.428, 1.67, 14.137], [6.642, 4.778, 14.983], [9.43, 5.717, 16.143], [4.377, 8.217, 16.524], [0.832, 4.987, 18.12], [3.576, 2.925, 15.776], [4.887, 10.132, 14.774], [10.328, 9.597, 16.54], [4.69, 0.833, 15.483], [9.129, 7.194, 14.98], [8.122, 7.742, 18.065]]}, "structure_after_r2SCAN": {"cell_angstrom": [10.5, 10.5, 29.0], "elements": "O O O O O O O O O O Si O O Si O Si O Si Si Si O O Si O Si Si O O O O O O O O O Si Si Si Si O O O O Si Si Si Si O O O O O O Si O Si Si Si O Si Si O O O Si O O O O O O O O O Hf O O Hf O O O O Hf Hf O Hf Hf O O O O O O O Hf Hf Hf O O O Hf O O O O Hf O O O O O Hf Hf O O O O Hf O O O Hf Hf O O Hf Hf O O O Hf O Hf O O Hf Hf O Hf O Hf O O O O B O O O Ga B B O O O O B O O B B O Ga O", "tags": "11111101011001100110110011000111111010000000110010101101010001010100000021221212222211112112111112211221111222121222221121212211222221111121221111111111111111111111", "positions_angstrom": [[2.024, 6.296, 12.468], [4.57, 6.387, 13.556], [9.202, 10.015, 10.941], [1.127, 0.503, 10.416], [10.172, 5.372, 11.32], [0.681, 4.412, 13.524], [4.453, 9.65, 7.058], [8.886, 3.335, 13.978], [8.537, 1.467, 6.609], [8.344, 7.118, 10.59], [3.564, 5.764, 12.413], [7.376, 3.233, 5.296], [0.946, 4.693, 7.298], [3.74, 2.612, 12.408], [5.771, 0.068, 10.858], [6.876, 3.673, 9.22], [5.668, 2.308, 6.821], [5.958, 0.695, 12.333], [1.348, 2.112, 10.615], [7.638, 4.477, 6.337], [7.701, 4.569, 10.298], [6.966, 2.113, 9.697], [7.037, 1.801, 6.082], [3.736, 7.984, 9.117], [10.349, 3.054, 13.276], [10.313, 10.263, 9.82], [4.227, 7.091, 6.71], [0.634, 2.072, 6.89], [2.06, 8.692, 7.192], [7.77, 8.68, 12.615], [3.642, 4.174, 12.71], [4.111, 6.042, 10.895], [7.544, 0.785, 12.648], [0.198, 2.608, 11.703], [10.044, 6.901, 13.428], [10.15, 5.696, 7.322], [7.205, 7.495, 11.646], [1.544, 3.213, 7.628], [5.978, 0.838, 9.469], [6.539, 0.26, 5.705], [0.088, 8.867, 9.024], [5.784, 6.479, 8.687], [7.687, 3.846, 7.835], [4.573, 2.698, 7.947], [6.137, 6.119, 13.966], [4.853, 7.088, 9.899], [0.469, 8.68, 7.442], [9.09, 5.178, 6.197], [5.856, 7.918, 10.867], [5.279, 3.87, 8.862], [9.765, 10.278, 13.485], [10.352, 9.984, 6.666], [2.86, 2.263, 11.141], [8.589, 10.064, 12.41], [9.738, 0.863, 8.796], [0.465, 5.814, 12.702], [5.798, 6.813, 7.08], [8.946, 5.652, 10.295], [4.536, 1.378, 8.903], [9.944, 0.983, 7.196], [3.575, 8.362, 7.528], [6.946, 6.168, 12.546], [6.461, 5.6, 6.251], [3.165, 1.612, 13.554], [6.073, 9.755, 6.921], [5.308, 2.18, 12.322], [9.519, 5.755, 8.815], [6.605, 8.215, 6.769], [3.15, 3.108, 7.287], [6.627, 10.364, 8.337], [1.504, 2.949, 9.215], [10.481, 7.232, 6.925], [4.132, 1.31, 21.527], [7.422, 5.078, 17.604], [0.63, 8.031, 22.917], [0.627, 9.284, 21.334], [7.578, 0.074, 17.748], [5.878, 5.446, 21.816], [9.143, 5.288, 19.672], [0.632, 6.559, 21.529], [5.878, 4.071, 23.287], [7.626, 9.286, 21.334], [9.379, 5.448, 21.817], [4.131, 2.779, 22.918], [5.875, 7.947, 19.568], [0.848, 3.611, 19.19], [9.388, 1.191, 17.958], [9.409, 2.725, 19.292], [7.629, 6.562, 21.526], [7.869, 2.57, 17.147], [4.264, 5.71, 17.934], [0.632, 4.033, 21.337], [5.893, -0.035, 19.631], [9.552, 8.484, 15.765], [9.352, 6.402, 17.967], [0.656, 8.814, 19.224], [4.167, 9.104, 19.189], [2.381, 1.631, 23.344], [2.379, 4.072, 23.295], [-0.0, 9.833, 17.535], [7.681, 3.853, 19.22], [9.374, 1.633, 23.344], [2.381, 6.883, 23.344], [5.967, 5.205, 19.698], [9.745, 0.424, 15.749], [6.011, 6.614, 18.091], [0.58, 7.384, 17.77], [5.879, 9.323, 23.292], [7.63, 1.314, 21.518], [4.129, 6.561, 21.525], [2.225, 10.278, 19.676], [9.377, 0.197, 21.817], [4.18, 4.048, 19.178], [5.878, 6.88, 23.344], [9.379, 6.882, 23.343], [4.135, 9.286, 21.332], [4.126, 4.034, 21.336], [2.379, 0.197, 21.817], [2.588, 7.846, 19.089], [0.855, 1.86, 17.928], [0.628, 1.309, 21.534], [2.217, 6.17, 17.749], [4.131, 8.03, 22.916], [9.385, 7.921, 19.537], [2.38, 9.324, 23.286], [7.629, 2.781, 22.913], [5.892, 1.241, 17.998], [6.014, 2.64, 19.371], [7.629, 4.038, 21.331], [5.884, 1.63, 23.341], [7.628, 8.031, 22.918], [9.378, 4.074, 23.288], [5.882, 0.194, 21.816], [2.353, 5.157, 19.681], [2.702, 2.616, 19.573], [7.992, 4.078, 15.639], [7.69, 9.1, 19.227], [2.647, 4.036, 17.407], [0.629, 2.782, 22.921], [6.924, 7.211, 14.878], [2.38, 5.444, 21.821], [9.374, 9.324, 23.289], [9.362, 0.01, 19.659], [4.798, 8.27, 17.295], [4.674, 2.928, 17.347], [10.112, 0.689, 14.428], [2.91, 7.301, 16.206], [4.018, 0.341, 17.952], [5.284, 10.157, 13.382], [2.456, 1.165, 18.501], [3.504, 3.265, 16.709], [3.625, 1.714, 14.821], [4.209, 8.942, 15.082], [0.355, 1.787, 14.187], [6.36, 4.688, 14.742], [9.11, 5.699, 15.862], [3.938, 8.159, 16.18], [0.398, 4.932, 17.803], [3.139, 2.762, 15.519], [4.684, 10.096, 14.594], [9.937, 9.606, 16.29], [4.512, 0.794, 15.329], [8.805, 7.186, 14.731], [7.708, 7.695, 17.734]]}, "run_times": ["melt and quench of 2 cells with the learned potential PET-MAD, 64 runs (164 atoms): 2,203 to 5,410 s each on 4 vCPUs (AMD EPYC, Intel Xeon).", "r²SCAN relaxation, 128 runs (164 atoms): 99 to 746 s each on 16 vCPUs (AMD EPYC, Intel Xeon).", "HSE06 single point, 4 runs (164 atoms): 382 to 985 s each on 16 vCPUs (AMD EPYC, Intel Xeon)."]}